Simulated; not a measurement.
{"formula": "Zr2FeAu", "space_group": "P4/mmm", "property": "magnetic moments under pressure", "method": {"name": "r²SCAN, from cells of slightly less and more volume with the shape and atoms relaxed, at 0 K", "program": "dft", "known_error": "In our tests of r²SCAN on three strongly magnetic metals, the net moment's fall with pressure was within 12% of the measured one in two of them, but three times too small in YFe₂, and in 29 crystals whose d ln m/d ln V was 1 or more, another meta-GGA found no magnetic order in half, and typically differed by a factor of two in the rest."}, "notes": ["The values leave out spin–orbit coupling.", "The remaining notes are on the crystal's structure and ground state.", "r²SCAN puts the magnetic metals Cr, Fe and Co too low in energy beside many of their compounds, so one that has been made can seem unstable, most of all where that element is among its competing phases.", "r²SCAN can give a metal moments that are too large, or that the real one lacks, and can choose the wrong order."], "structure": {"cell": {"a": 3.289, "c": 6.801}, "sites": [["Zr", "2g", 0, 0, 0.2279], ["Fe", "1c", 0.5, 0.5, 0], ["Au", "1d", 0.5, 0.5, 0.5]], "relaxed_in": "r²SCAN", "starting_structure": "a calculated one from the Alexandria database"}, "values": {"log_moment_slope_with_log_volume": 1.86, "hydrostatic_bulk_modulus_GPa": 130}, "ground_state": {"method": "r²SCAN", "program": "dft", "energy_above_hull_meV_per_atom": 74, "magnetic_order": "antiferromagnetic"}, "notes_on_the_results": {"notes": ["With 2% less and more volume (steps of 0.02 in ln V), and the shape and atoms relaxed, in the same magnetic order, the pressure changes by +2.70 and −2.50 GPa, which is a bulk modulus of 130 GPa. Each 1% of volume changes a by 0.38% and c by 0.24%.", "The integral of the spin density's size, which is 0.89 μB per atom, changes by −3.81% when squeezed and by +3.64% when stretched, so d ln m/d ln V is 1.86."]}, "run_times": {"this_property": ["r²SCAN relaxation in a fixed cell, 7 runs (8 atoms, 676 k-points, spin-polarised): from 18 s (1 step) to 36 s (3 steps) on 16 vCPUs (Intel Xeon), summing to 3.0 min."]}}